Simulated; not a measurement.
{"formula": "CeCuH4", "space_group": "Ama2", "property": "band gap", "method": {"name": "HSE06, without phonons or spin–orbit coupling", "program": "dft", "known_error": "In our tests HSE06 closed several narrow gaps, of up to 0.3 eV, and an optical one of 0.75 eV. A zero can also be false where the real crystal has a lower symmetry."}, "notes": ["The remaining notes are on the crystal's structure and ground state.", "r²SCAN leaves the 4f electron of trivalent Ce at the Fermi level, which can make an insulator a metal. A partly filled 4f shell has several states in r²SCAN, and a calculation can end in one that is up to 0.1 eV per atom above the lowest.", "r²SCAN can give a metal moments that are too large, or that the real one lacks, and can choose the wrong order."], "caution": "The crystal's structure or ground state is in some doubt; see the notes after the results.", "values": {"band_gap_eV": 0.0}, "structure": {"cell": {"a": 4.725, "b": 11.832, "c": 4.188}, "sites": [["Ce", "4b", 0.25, 0.1358, 0], ["Cu", "4b", 0.25, 0.4151, 0.0138], ["H", "4a", 0, 0, 0.3358], ["H", "4b", 0.25, 0.4298, 0.3981], ["H", "8c", 0.0026, 0.1888, 0.4805]], "relaxed_in": "r²SCAN", "starting_structure": "a calculated one from the Alexandria database"}, "ground_state": {"method": "r²SCAN", "program": "dft", "energy_above_hull_meV_per_atom": 0, "band_gap_eV": 0.0, "magnetic_order": "antiferromagnetic", "kind_of_order_is_decided_in_this_method": false}, "notes_on_the_results": {"notes": ["The bands touch, cross or nearly do, so any gap is under 0.05 eV.", "The band edges aren't followed once the gap has closed, so how far the bands overlap or have crossed is unknown.", "The remaining notes are on the crystal's structure and ground state.", "The magnetic order is undecided, since the lowest states are too close to rank with confidence.", "The ground state's bands, in r²SCAN, touch or overlap only slightly, and that functional can close a real gap."]}, "run_times": {"this_property": ["HSE06 single point with band energies, with its SCF unconverged, 2 runs (24 atoms, 80 k-points, bands at 11 k-points, spin-polarised): 92 s to 2.5 min each on 16 vCPUs (AMD EPYC).", "PBEsol+U single point, 2 runs (24 atoms, 12 k-points, spin-polarised): 39 to 61 s each on 4 vCPUs (Intel Xeon).", "PBEsol+U search for the lowest filling of the orbitals (24 atoms, 12 k-points, spin-polarised, light settings): 85 s on 4 vCPUs (Intel Xeon).", "HSE06 single point with band energies (24 atoms, 80 k-points, bands at 11 k-points, spin-polarised): 19 min on 16 vCPUs (AMD EPYC).", "Together these used 6.5 vCPU-hours."]}}